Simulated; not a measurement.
{"formula": "Ru3Sn7", "space_group": "Im-3m", "property": "pair of antisites", "of": {"defect": "Ru and Sn on each other's sites", "charge": 0}, "method": {"name": "r²SCAN supercell, relaxed in a fixed cell", "program": "dft", "known_error": "It wasn't checked against measurement; in seven tests a larger cell changed it by up to 0.34 eV, and may change it by more where the two atoms aren't neighbours or leave their sites."}, "notes": ["Two nearby atoms of unlike elements, from among Ru and Sn, were exchanged in a supercell of 60 atoms that repeats every 9.4 Å, and all atoms were relaxed in the fixed cell.", "An element's sites are numbered in the order in which the structure lists them.", "The values leave out spin–orbit coupling."], "values": {"energy_to_exchange_two_nearby_atoms_eV": 2.83}, "structure": {"cell": {"a": 9.397}, "sites": [["Ru", "12e", 0.345, 0, 0], ["Sn", "12d", 0.25, 0, 0.5], ["Sn", "16f", 0.1606, 0.1606, 0.1606]], "relaxed_in": "r²SCAN", "starting_structure": "a measured one from the Crystallography Open Database"}, "ground_state": {"method": "r²SCAN", "program": "dft", "energy_above_hull_meV_per_atom": 0, "magnetic_order": "none"}, "notes_on_the_results": {"notes": ["The cheapest pair that stays exchanged is Ru–Sn2 (2.75 Å), whose exchange takes 2.83 eV.", "The mean distance to the atoms that were nearest to each site goes from 2.77 to 3.07 Å with Sn on Ru's site and from 2.89 to 2.91 Å with Ru on Sn2's site. The distances that shorten by 0.4 Å or more, to under 3.6 Å, are 2 Ru–Sn from 3.63 to 3.07 Å.", "A learned potential (PET-OMat) gave DFT its first guesses, and found no other low minimum by pushing the atoms around this pair, leaving aside any in which it goes back. Also relaxed: Ru–Sn1 (4.78 Å) from a pushed guess, 1.37 eV higher; Ru–Sn1 (4.78 Å) from its first guess, 1.44 eV higher. Ru–Sn1 (2.76 Å) doesn't count, since in that potential one of the two atoms goes back to its own site."]}, "run_times": {"this_property": ["The learned potential PET-OMat, relaxations of a supercell with an antisite pair, 2 runs (60 atoms): 22 s (1 defect position) and 28 s (2 defect positions) on 16 vCPUs (Intel Xeon).", "r²SCAN relaxation in a fixed cell, 7 runs (60 atoms, 16 k-points): from 4.2 min (5 steps) to 61 min (spin-polarised, 6 steps) on 16 vCPUs, summing to 2.4 h.", "r²SCAN single point, 5 runs: from 2.0 min (20 atoms, 441 k-points) to 16 min (60 atoms, 147 k-points) on 16 vCPUs, summing to 40 min.", "r²SCAN single point (20 atoms, 48 k-points): 38 s on 4 vCPUs (Intel Xeon).", "r²SCAN single point, 2 runs (60 atoms, 147 k-points, spin-polarised): 24 to 54 min each on 32 vCPUs (Intel Xeon).", "Together these used 91 vCPU-hours.", "Its runs, timed or not, include those on the perfect crystal."]}}